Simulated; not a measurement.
{"material": "Mo on c-BN(110)", "family": "contacts to nitride semiconductors", "design": {"semiconductor": "c-BN", "face": "(110)", "contact": "Mo"}, "name": "Mo on c-BN(110)", "semiconductor": "c-BN", "semiconductor_face": "(110)", "contact": "Mo", "contact_structure": "bcc", "contact_space_group": "Im-3m", "spin": "none, so any magnetic order is left out", "terminating_element": null, "segregated_element": null, "method": "Periodic cells of alternating semiconductor and contact, each with two interfaces and its own orientation of the contact, which takes the strain. The learned potential PET-MAD chose each cell's endings and arrangement. Our DFT code then relaxed all but the semiconductor's middle in r²SCAN (PAW, 480 eV). A barrier joins r²SCAN's Fermi level to the bulk's HSE06 band edges through the electrostatic potential in that middle, with spin–orbit coupling in the valence edge. It and the interface energy are means of the cell's two interfaces. The interface energy is against the bulk semiconductor and the strained contact, whose strain energy is the learned potential's, at the chemical potentials given, which are in the middle of any range that is left free, and against the pure element for any added atoms. That with no reservoir has each cell at the potentials that favour it least, of those that the two crystals allow. A relaxation has settled once its forces are under 0.12 eV/Å and the next step promises under 0.03 eV, or once they are under 0.35 eV/Å and two steps have gained under 0.03 eV.", "check_against_measurements": {"summary": "This method failed its comparison with measurements on such contacts. Against published electron barriers of 13 contacts on GaN and AlN, it was 1.16 eV off (root mean square), though studies of n-type and p-type layers differ by more than that among themselves. Within one study, the difference between two contacts was 1.00 eV off, which is worse than the 0.42 eV of predicting none. AlGaN₂, BN, most compounds and interface energies are unchecked. That comparison came before the search was made to favour stoichiometric faces, and a rerun of most of its cases was still worse than predicting none. The calculated gaps of GaN and AlN are 3.15 and 5.61 eV, against a measured 3.43 (Liu et al., MRS Proceedings) and 6.02 (Physical Review B 82, 075208, 2010). So these values are this method's, and aren't known to be a real contact's.", "properties": {}}, "notes": ["with one cell, the barrier is that of the arrangement found, and another search could give a different one", "every interface is clean and at 0 K; the search lets the outer 3 to 4 Å of each crystal mix, which for a reactive metal can take up most or all of the contact, as that may be only 11 Å thick", "the search is short and can miss the lowest arrangement, and the barriers have no image lowering or band bending", "the k-mesh is shifted to leave out the zone's centre, so states at a band's very edge aren't sampled; a negative barrier means that the Fermi level lies in the band, and its size is rough", "VASP supplied the band edges' small steps from the k-mesh to the true extrema, and the spin–orbit shift", "in choosing the cells, any more or less N than a stoichiometric face has was priced at whichever end of the semiconductor's range of chemical potentials favours it least"], "electron_barrier_eV": 3.03, "hole_barrier_eV": 2.75, "hse06_band_gap_eV": 5.78, "interface_energy_J_per_m2": 3.44, "interface_energy_with_no_reservoir_J_per_m2": 3.44, "values_are": "means over the cells", "cells_without_a_result": 0, "barrier_standard_error_eV": 0.27, "barrier_standard_error_is": "from the 0.27 eV by which such a contact's cells usually scatter", "chemical_potentials_against_the_elements_eV": {"B": -1.32, "N": -1.32, "Mo": 0.0}, "cells": [{"contact_face": "(110)", "contact_strains_percent": [-0.7, -0.7], "area_angstrom2": 27.7, "formula": "B48Mo24N48", "electron_barrier_eV": 3.03, "hole_barrier_eV": 2.75, "interface_energy_J_per_m2": 3.44, "rough_electron_barriers_at_the_semiconductors_upper_and_lower_faces_from_the_field_in_its_middle_eV": [3.15, 2.91], "k_mesh": [6, 4, 1], "largest_force_eV_per_angstrom": 0.298, "relaxation_settled": true, "thickest_mixed_layer_angstrom": 0.0, "contact_atoms": 24, "contact_atoms_over_3.6_angstrom_from_the_semiconductors": 16, "structure_from_the_learned_potential": {"lattice_angstrom": [[2.555, 3.613, 0.0], [-5.11, 3.613, 0.0], [-2.576, 1.367, 34.218]], "species": ["Mo", "Mo", "Mo", "Mo", "Mo", "Mo", "Mo", "Mo", "N", "N", "B", "B", "B", "N", "N", "B", "N", "B", "B", "N", "N", "N", "B", "N", "B", "B", "B", "B", "B", "N", "N", "N", "B", "N", "B", "B", "N", "N", "N", "N", "N", "B", "B", "B", "N", "N", "N", "B", "B", "B", "N", "N", "N", "B", "B", "B", "N", "N", "N", "B", "B", "B", "N", "N", "N", "B", "B", "B", "N", "N", "N", "B", "B", "B", "N", "N", "B", "B", "N", "B", "N", "N", "N", "B", "B", "B", "N", "B", "B", "B", "N", "N", "B", "N", "N", "B", "N", "B", "N", "B", "N", "B", "B", "N", "Mo", "Mo", "Mo", "Mo", "Mo", "Mo", "Mo", "Mo", "Mo", "Mo", "Mo", "Mo", "Mo", "Mo", "Mo", "Mo"], "cartesian_positions_angstrom": [[-3.81, 4.574, -13.756], [1.294, 3.673, -13.729], [-1.232, 5.482, -13.707], [-1.266, 2.777, -13.671], [-2.54, 6.358, -11.575], [0.008, 1.862, -11.546], [-2.528, 3.708, -11.512], [0.023, 4.59, -11.348], [-2.553, 2.632, -9.592], [0.003, 2.705, -9.543], [-1.302, 5.444, -9.507], [1.293, 1.885, -9.512], [-1.253, 1.84, -9.504], [-2.547, 6.291, -9.476], [-3.824, 4.494, -8.33], [-2.558, 3.598, -8.293], [-1.285, 4.478, -8.295], [0.007, 3.623, -8.295], [0.01, 0.01, -8.285], [-1.267, 0.889, -8.289], [-2.561, 2.7, -7.028], [0.007, 2.709, -7.024], [1.286, 1.805, -7.012], [-2.551, 6.319, -7.009], [-1.28, 5.414, -7.002], [-1.274, 1.808, -7.006], [-2.551, 3.606, -5.742], [0.004, 3.611, -5.738], [0.002, 0.0, -5.742], [-3.827, 4.51, -5.747], [-1.277, 4.509, -5.745], [-1.276, 0.904, -5.741], [1.28, 1.806, -4.468], [-2.551, 2.706, -4.472], [-1.273, 1.809, -4.468], [-1.272, 5.421, -4.468], [0.004, 2.706, -4.47], [-2.554, 6.322, -4.471], [-1.278, 4.517, -3.194], [-3.832, 4.517, -3.194], [-1.278, 0.903, -3.194], [-2.555, 3.613, -3.194], [-5.11, 3.613, -3.194], [0.0, 3.613, -3.194], [-2.555, 2.71, -1.916], [-2.555, 6.323, -1.916], [0.0, 2.71, -1.916], [-1.278, 5.42, -1.916], [1.278, 1.807, -1.916], [-1.278, 1.807, -1.916], [-1.278, 4.517, -0.639], [-3.832, 4.517, -0.639], [-1.278, 0.903, -0.639], [-2.555, 3.613, -0.639], [0.0, 0.0, -0.639], [0.0, 3.613, -0.639], [-2.555, 2.71, 0.639], [-2.555, 6.323, 0.639], [0.0, 2.71, 0.639], [-1.278, 5.42, 0.639], [-3.832, 5.42, 0.639], [-1.278, 1.807, 0.639], [-1.278, 4.517, 1.916], [-3.832, 4.517, 1.916], [-1.278, 0.903, 1.916], [-2.555, 3.613, 1.916], [-5.11, 3.613, 1.916], [0.0, 3.613, 1.916], [-2.555, 2.71, 3.194], [-2.555, 6.323, 3.194], [0.0, 2.71, 3.194], [-1.278, 5.42, 3.194], [1.278, 1.807, 3.194], [-1.278, 1.807, 3.194], [-1.278, 4.515, 4.466], [-3.831, 4.512, 4.468], [-0.0, 3.619, 4.463], [-2.552, 3.616, 4.466], [-1.278, 0.902, 4.472], [-0.0, 0.003, 4.469], [0.0, 2.712, 5.738], [-2.554, 2.711, 5.746], [-2.557, 6.322, 5.743], [-1.277, 5.422, 5.732], [1.277, 1.806, 5.736], [-1.275, 1.807, 5.744], [-1.277, 4.52, 7.006], [0.001, 0.003, 7.005], [-2.552, 3.617, 7.011], [0.002, 3.616, 7.005], [-3.832, 4.516, 7.011], [-1.275, 0.903, 7.029], [-1.279, 5.431, 8.284], [-2.558, 6.318, 8.305], [-0.002, 2.694, 8.298], [1.281, 1.821, 8.293], [-2.551, 2.688, 8.315], [-1.279, 1.812, 8.298], [-3.832, 4.479, 9.494], [0.009, 0.065, 9.498], [-1.28, 4.496, 9.504], [-2.552, 3.679, 9.507], [-0.021, 3.653, 9.526], [1.275, 4.501, 9.588], [-1.225, 2.31, 11.442], [1.249, 3.279, 11.475], [-1.26, 5.09, 11.555], [-3.808, 4.082, 11.562], [0.009, 4.147, 13.704], [0.005, 1.428, 13.711], [-2.517, 3.242, 13.755], [-2.554, 5.937, 13.769], [-1.268, 5.047, 15.992], [-3.824, 4.136, 16.003], [1.287, 3.235, 15.984], [-1.268, 2.331, 15.973], [-2.551, 5.945, 18.265], [0.006, 1.431, 18.248], [0.004, 4.138, 18.238], [-2.55, 3.237, 18.241]]}, "structure_relaxed_in_r2scan": {"lattice_angstrom": [[2.555, 3.613, 0.0], [-5.11, 3.613, 0.0], [-2.571, 1.254, 34.231]], "species": ["Mo", "Mo", "Mo", "Mo", "Mo", "Mo", "Mo", "Mo", "N", "N", "B", "B", "B", "N", "N", "B", "N", "B", "B", "N", "N", "N", "B", "N", "B", "B", "B", "B", "B", "N", "N", "N", "B", "N", "B", "B", "N", "N", "N", "N", "N", "B", "B", "B", "N", "N", "N", "B", "B", "B", "N", "N", "N", "B", "B", "B", "N", "N", "N", "B", "B", "B", "N", "N", "N", "B", "B", "B", "N", "N", "N", "B", "B", "B", "N", "N", "B", "B", "N", "B", "N", "N", "N", "B", "B", "B", "N", "B", "B", "B", "N", "N", "B", "N", "N", "B", "N", "B", "N", "B", "N", "B", "B", "N", "Mo", "Mo", "Mo", "Mo", "Mo", "Mo", "Mo", "Mo", "Mo", "Mo", "Mo", "Mo", "Mo", "Mo", "Mo", "Mo"], "cartesian_positions_angstrom": [[-3.815, 4.685, -13.767], [1.292, 3.78, -13.75], [-1.267, 5.582, -13.716], [-1.283, 2.876, -13.703], [-2.556, 6.492, -11.584], [-0.016, 1.976, -11.597], [-2.527, 3.784, -11.552], [0.016, 4.695, -11.359], [-2.566, 2.654, -9.602], [0.006, 2.719, -9.546], [-1.322, 5.47, -9.51], [1.292, 1.892, -9.518], [-1.256, 1.878, -9.496], [-2.554, 6.314, -9.485], [-3.826, 4.513, -8.32], [-2.56, 3.616, -8.308], [-1.289, 4.504, -8.302], [0.001, 3.638, -8.305], [0.004, 0.031, -8.303], [-1.274, 0.913, -8.293], [-2.558, 2.71, -7.029], [0.008, 2.714, -7.024], [1.287, 1.818, -7.019], [-2.551, 6.336, -7.015], [-1.284, 5.425, -7.012], [-1.272, 1.817, -7.013], [-2.557, 3.618, -5.747], [0.003, 3.611, -5.747], [0.001, -0.002, -5.739], [-3.835, 4.519, -5.748], [-1.275, 4.514, -5.747], [-1.277, 0.902, -5.746], [1.281, 1.811, -4.468], [-2.552, 2.715, -4.472], [-1.278, 1.807, -4.472], [-1.274, 5.423, -4.469], [0.0, 2.71, -4.47], [-2.551, 6.324, -4.463], [-1.278, 4.517, -3.194], [-3.832, 4.517, -3.194], [-1.278, 0.903, -3.194], [-2.555, 3.613, -3.194], [-5.11, 3.613, -3.194], [0.0, 3.613, -3.194], [-2.555, 2.71, -1.916], [-2.555, 6.323, -1.916], [0.0, 2.71, -1.916], [-1.278, 5.42, -1.916], [1.278, 1.807, -1.916], [-1.278, 1.807, -1.916], [-1.278, 4.517, -0.639], [-3.832, 4.517, -0.639], [-1.278, 0.903, -0.639], [-2.555, 3.613, -0.639], [0.0, 0.0, -0.639], [0.0, 3.613, -0.639], [-2.555, 2.71, 0.639], [-2.555, 6.323, 0.639], [0.0, 2.71, 0.639], [-1.278, 5.42, 0.639], [-3.832, 5.42, 0.639], [-1.278, 1.807, 0.639], [-1.278, 4.517, 1.916], [-3.832, 4.517, 1.916], [-1.278, 0.903, 1.916], [-2.555, 3.613, 1.916], [-5.11, 3.613, 1.916], [0.0, 3.613, 1.916], [-2.555, 2.71, 3.194], [-2.555, 6.323, 3.194], [0.0, 2.71, 3.194], [-1.278, 5.42, 3.194], [1.278, 1.807, 3.194], [-1.278, 1.807, 3.194], [-1.277, 4.52, 4.469], [-3.836, 4.526, 4.472], [0.002, 3.618, 4.472], [-2.558, 3.623, 4.465], [-1.277, 0.911, 4.473], [-0.002, 0.006, 4.468], [-0.007, 2.712, 5.752], [-2.558, 2.725, 5.749], [-2.555, 6.333, 5.746], [-1.277, 5.429, 5.739], [1.277, 1.819, 5.745], [-1.287, 1.816, 5.746], [-1.279, 4.53, 7.008], [-0.002, 0.015, 7.02], [-2.554, 3.63, 7.024], [-0.007, 3.622, 7.022], [-3.834, 4.529, 7.013], [-1.283, 0.91, 7.027], [-1.278, 5.444, 8.296], [-2.56, 6.325, 8.302], [-0.006, 2.701, 8.307], [1.278, 1.824, 8.312], [-2.547, 2.697, 8.307], [-1.279, 1.814, 8.311], [-3.822, 4.482, 9.507], [0.021, 0.068, 9.496], [-1.284, 4.517, 9.495], [-2.543, 3.683, 9.506], [-0.041, 3.672, 9.525], [1.276, 4.49, 9.597], [-1.194, 2.276, 11.494], [1.234, 3.274, 11.493], [-1.284, 5.07, 11.558], [-3.819, 4.101, 11.594], [-0.015, 4.134, 13.721], [0.01, 1.417, 13.737], [-2.529, 3.223, 13.76], [-2.56, 5.94, 13.767], [-1.278, 5.037, 16.0], [-3.833, 4.12, 15.992], [1.276, 3.229, 15.998], [-1.266, 2.317, 15.984], [-2.559, 5.934, 18.26], [0.004, 1.417, 18.262], [-0.01, 4.129, 18.23], [-2.557, 3.226, 18.243]]}}], "run_times": ["structure search with the learned potential PET-MAD (120 atoms): 768 s on 16 vCPUs (AMD EPYC).", "r²SCAN relaxation in our DFT code (120 atoms): 203 s on 16 vCPUs (AMD EPYC).", "r²SCAN single point in our DFT code (120 atoms): 305 s on 16 vCPUs (AMD EPYC)."]}